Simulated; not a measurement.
{"formula": "CaZn2Sb2", "space_group": "P-3m1", "property": "point defect", "of": {"defect": "interstitial Sb"}, "method": {"name": "HSE06 supercell at one k-point, with the atoms held where r²SCAN+rVV10 left them after a search in PBEsol, and corrected for its size", "program": "VASP 6.6.1, with our DFT code for the band gap and the permittivities, and pydefect 0.10.1 for the correction"}, "notes": ["Charges from −1 to −3 were calculated, in a supercell of 50 atoms whose images lie 10.7 Å apart. There, at one mean-value k-point, away from Γ, VASP relaxed nine defect structures with PBEsol, and then, with r²SCAN+rVV10, the best at each charge that the defect held. A relaxation stops, often at its first step in the second functional, once it is predicted to gain under 4 meV more in the first or 8 meV in the second, and that gain is counted. One that runs out of steps may have up to 50 meV left. The size correction (after Kumagai and Oba) uses a static permittivity of 19 to 22 by axis, from our DFT code's perturbation theory with r²SCAN. That functional gives this crystal a direct gap of only 0.16 eV, so the permittivity is a rough one, from a coarse k-mesh that avoids the points of high symmetry.", "Only its likeliest places were calculated, so a lower one may have been missed. Only the nearest neighbours are listed, so longer bonds may be left out.", "A shallow level's depth isn't the hybrid's own, since the model takes its mass and permittivity from the study in r²SCAN.", "The remaining notes are on the crystal's structure and ground state.", "With spin–orbit coupling a gap in r²SCAN+rVV10 is usually too narrow, so it needn't be nearer the real one than the gap without."], "caution": "Some of these results are doubtful; see the notes after them.", "values": {"host_band_gap_eV": 0.5, "stable_charges": [0, -1], "further_charges_may_be_stable": true, "transition_levels": [{"charges": "0/-1", "above_valence_band_eV": 0.0, "below_conduction_band_eV": 0.5, "kind": "shallow acceptor"}]}, "structure": {"cell": {"a": 4.42, "c": 7.413}, "sites": [["Ca", "1a", 0, 0, 0], ["Zn", "2d", "1/3", "2/3", 0.3684], ["Sb", "2d", "1/3", "2/3", 0.7422]], "relaxed_in": "r²SCAN+rVV10", "starting_structure": "a measured one from the Crystallography Open Database"}, "ground_state": {"method": "r²SCAN+rVV10", "program": "our DFT code", "energy_above_hull_meV_per_atom": 0, "magnetic_order": "none"}, "notes_on_the_results": {"notes": ["VASP then ran HSE06 on one of the defect's structures and on the perfect cell, with the atoms held. Those are the states that were stable in r²SCAN or might become so, and the hybrid hasn't tested any other charge. The valence-band top is the perfect cell's highest level, moved by r²SCAN's step from its k-point to the true top, and the gap of 0.5 eV is HSE06's by our DFT code. Spin–orbit coupling is left out, and may narrow that gap by up to a few tenths of an eV.", "As the Fermi level rises through the gap, the defect's charge goes from 0 to −1. (0/−1) is shallow: no supercell had that charge, and a hydrogen-like model with a calculated band mass of 0.27 free-electron masses binds it by under 0.01 eV. No positive state was found to be stable in the gap.", "Counting from the valence-band top, the study from r²SCAN+rVV10's energies, in the same gap, has (0/−1) shallow, under 0.01 eV from the valence-band top by a hydrogen-like model.", "At a charge of −1, it has 3 Zn at 2.57 to 2.63 Å, 1 Sb at 2.71 Å and 1 Ca at 3.13 Å, and one Sb atom has moved 1.1 Å away from it.", "No run was made at a charge of 0, so a deeper state there isn't ruled out. No run was made at a positive charge, since the search stops where PBEsol shows no level of the defect's own for more holes, so such a state isn't ruled out.", "The remaining notes are on the crystal's structure and ground state.", "In r²SCAN+rVV10, a gap as narrow as this crystal's is often half the real one, or less."], "on_the_method": {"known_error": "This sort of defect wasn't checked systematically, but donors' levels deeper than 0.1 eV were 0.3 eV from measured ones on average, and anion vacancies' 0.5 eV."}}, "run_times": {"this_property": ["Our DFT code, r²SCAN single point, 2 runs (5 atoms): 6 s (75 k-points) and 7 s (375 k-points) on 4 vCPUs (AMD EPYC).", "Our DFT code, r²SCAN single point with band energies, 3 runs (5 atoms, 240 k-points): from 7 s (bands at 3 k-points) to 18 s (bands at 139 k-points) on 4 vCPUs, summing to 33 s.", "Our DFT code, HSE06 single point (5 atoms, 144 k-points): 20 s on 16 vCPUs (AMD EPYC).", "Our DFT code, HSE06 single point with band energies (5 atoms, 144 k-points, bands at 4 k-points): 43 s on 16 vCPUs (AMD EPYC).", "Our DFT code, r²SCAN single point with band energies (5 atoms, 196 k-points, bands at 4 k-points): 7 s on 4 vCPUs (AMD EPYC).", "Our DFT code, r²SCAN DFPT permittivity and Born charges with their ground state (5 atoms, 75 k-points): 2.3 min on 4 vCPUs (AMD EPYC).", "Our DFT code, r²SCAN DFPT Γ-point phonons with their ground state (5 atoms, 75 k-points): 4.5 min on 4 vCPUs (AMD EPYC).", "pydefect, finite-size charge corrections, 13 runs: 2 to 3 s each on 4 vCPUs (AMD EPYC), summing to 27 s.", "Its runs, timed or not, include those on the perfect crystal, and the semilocal search for the defect's structures."]}}